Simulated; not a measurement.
{"formula": "LiGd(CN2)2", "space_group": "P2_1/m", "property": "electric field gradients and quadrupole couplings", "method": {"name": "r²SCAN", "program": "dft", "known_error": "In our tests on 74 crystals, none a known magnet or with a U, 83 quadrupole couplings lay typically 10% from the measured ones, but small ones can be far off, and in four salts with nearly degenerate d orbitals Fe's Mössbauer splittings were mostly 1.6 to 3 times too large."}, "notes": ["The gradients are for atoms at rest. Vzz is the tensor's principal value of largest size. A coupling is the size of eQVzz/h, for the isotope's tabulated quadrupole moment Q (Stone, IAEA, INDC(NDS)-0833, 2021). A site's number counts its element's sites in the structure's order.", "Spin–orbit coupling is left out, which can move the gradients at and beside Gd. In our tests it moved some heavy elements' by next to nothing, and Bi's in Bi₂Se₃ by over half.", "The gradient at Gd is less sure than the known error says: in our tests on three metals, Gd's was 0.4 to 1.6 times the measured one.", "The gradients are those of the magnetic state, whose order, uneven filling of the orbitals or slight distortion can give a site a gradient or an asymmetry that the structure's symmetry forbids. Where it makes a site's atoms differ, the largest is given. An NQR line leaves out the hyperfine field of that order, which would split it.", "The remaining notes are on the crystal's structure and ground state.", "The gap in r²SCAN is typically 20 to 30% too narrow, by our tests.", "r²SCAN can choose the wrong magnetic order, or give one to a crystal that really has none."], "caution": "Some of these results are doubtful; see the notes after them.", "structure": {"cell": {"a": 5.372, "b": 3.564, "c": 9.925, "beta": 100.76}, "sites": [["Li", "2e", 0.0825, 0.25, 0.3523], ["Gd", "2e", 0.5297, 0.25, 0.8096], ["C", "2e", 0.7105, 0.25, 0.469], ["C", "2e", 0.9204, 0.25, 0.1086], ["N", "2e", 0.1476, 0.25, 0.1554], ["N", "2e", 0.6898, 0.25, 0.3423], ["N", "2e", 0.6905, 0.25, 0.0666], ["N", "2e", 0.7451, 0.25, 0.5934]], "relaxed_in": "r²SCAN", "starting_structure": "a guess, made by putting other elements into another crystal's structure, and relaxing or resizing it with learned potentials"}, "values": {"sites": {"Li": {"Vzz_1e21_V_per_m2": 0.153, "asymmetry": 0.47, "isotope": "7Li", "quadrupole_coupling_size_MHz": 0.148, "highest_NQR_line_MHz": 0.077}, "Gd": {"Vzz_1e21_V_per_m2": 12.6, "asymmetry": 0.42, "isotope": "155Gd", "quadrupole_coupling_size_MHz": 387, "highest_NQR_line_MHz": 199}, "C1": {"Vzz_1e21_V_per_m2": -4.21, "asymmetry": 0.08}, "C2": {"Vzz_1e21_V_per_m2": -4.13, "asymmetry": 0.07}, "N1": {"Vzz_1e21_V_per_m2": 1.62, "asymmetry": 0.0, "Vzz_axis": "towards a neighbouring C", "isotope": "14N", "quadrupole_coupling_size_MHz": 0.803, "highest_NQR_line_MHz": 0.603}, "N2": {"Vzz_1e21_V_per_m2": 2.23, "asymmetry": 0.08, "Vzz_axis": "towards a neighbouring C", "isotope": "14N", "quadrupole_coupling_size_MHz": 1.1, "highest_NQR_line_MHz": 0.848}, "N3": {"Vzz_1e21_V_per_m2": -1.63, "asymmetry": 0.89, "Vzz_axis": "along c", "isotope": "14N", "quadrupole_coupling_size_MHz": 0.804, "highest_NQR_line_MHz": 0.782}, "N4": {"Vzz_1e21_V_per_m2": 0.7, "asymmetry": 0.21, "Vzz_axis": "at 15° to its shortest bond (to C)", "isotope": "14N", "quadrupole_coupling_size_MHz": 0.346, "highest_NQR_line_MHz": 0.277}}}, "ground_state": {"method": "r²SCAN", "program": "dft", "energy_above_hull_meV_per_atom": 11, "magnetic_order": "antiferromagnetic", "kind_of_order_is_decided_in_this_method": false}, "notes_on_the_results": {"notes": ["By Löwdin's projections, N1's p orbital along the axis of Vzz holds 1.33 electrons, and the two across it 1.42 each on average; N2's p orbital along the axis of Vzz holds 1.31 electrons, and the two across it 1.45 each on average; N3's p orbital along the axis of Vzz holds 1.41 electrons, and the two across it 1.35 each on average. These counts move charge from anions to cations, so they compare only between sites with like neighbours, and to about 0.03 electron. In our tests an imbalance of under 0.2 electron followed the gradient poorly.", "Where the asymmetry is near 1, Vzz's sign and axis say little.", "The remaining notes are on the crystal's structure and ground state.", "The magnetic order is undecided, since the lowest states are too close to rank with confidence.", "The gap depends on the order: in r²SCAN and on the same k-points, another state, with a net moment of 7.0 μB per formula unit, has a gap that is 0.05 eV narrower."]}, "run_times": {"this_property": ["r²SCAN single point with electric field gradients (32 atoms, 108 k-points, spin-polarised): 67 s on 16 vCPUs (Intel Xeon).", "r²SCAN single point (32 atoms, 108 k-points, spin-polarised): 76 s on 16 vCPUs (Intel Xeon).", "Together these used 38 vCPU-minutes."]}}